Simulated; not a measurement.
{"formula": "NaLiHSiB3O8", "space_group": "P2_1/c", "property": "relaxed structure and ground state", "method": {"name": "LDA", "program": "dft", "in_general": "The crystal is relaxed with density functional theory in a plane-wave PAW code, using LDA, the local density approximation, with spin. DFT starts from a learned potential's guess (PET-MAD or PET-OMat) where that lies near the starting structure, and from the starting structure too where the guess goes far. A few collinear magnetic orders are tried wherever a moment survives, and the relaxation keeps the starting symmetry unless such an order lowers it. All this is at 0 K, for perfectly ordered crystals, without zero-point energy, spin–orbit coupling, a Hubbard U or long-range dispersion forces.", "caveats": ["Its PAW files were made for PBE, and in tests two programs' LDA formation energies typically differed by 0.01 eV per atom, and by 0.02 in oxides."]}, "structure": {"cell": {"a": 6.64, "b": 13.655, "c": 7.555, "beta": 124.28}, "sites": [["Na", "4e", 0.0299, 0.0088, 0.2399], ["Li", "4e", 0.4549, 0.1959, 0.1325], ["H", "4e", 0.2868, 0.6164, 0.0355], ["Si", "4e", 0.0527, 0.7466, 0.7108], ["B", "4e", 0.2236, 0.1509, 0.679], ["B", "4e", 0.327, 0.6479, 0.5842], ["B", "4e", 0.4545, 0.0039, 0.7056], ["O", "4e", 0.0118, 0.1516, 0.6967], ["O", "4e", 0.1297, 0.6567, 0.3593], ["O", "4e", 0.1822, 0.2259, 0.5233], ["O", "4e", 0.2383, 0.0527, 0.606], ["O", "4e", 0.2874, 0.7149, 0.7124], ["O", "4e", 0.3241, 0.5443, 0.6472], ["O", "4e", 0.4432, 0.1697, 0.8838], ["O", "4e", 0.4522, 0.593, 0.153]], "relaxed_in": "LDA", "starting_structure": "a measured one from the Crystallography Open Database", "before_relaxation": {"space_group": "P2_1/c", "cell": {"a": 6.762, "b": 13.802, "c": 7.688, "beta": 124.09}, "sites": [["Na", "4e", 0.0267, 0.0094, 0.2456], ["Li", "4e", 0.462, 0.1995, 0.1383], ["H", "4e", 0.301, 0.6007, 0.064], ["Si", "4e", 0.0378, 0.7461, 0.7048], ["B", "4e", 0.2096, 0.1602, 0.6623], ["B", "4e", 0.308, 0.6507, 0.584], ["B", "4e", 0.471, 0.0022, 0.714], ["O", "4e", 0.0267, 0.1517, 0.7127], ["O", "4e", 0.115, 0.6584, 0.3491], ["O", "4e", 0.1843, 0.2241, 0.5105], ["O", "4e", 0.2543, 0.0506, 0.6239], ["O", "4e", 0.2673, 0.7182, 0.7102], ["O", "4e", 0.3154, 0.544, 0.648], ["O", "4e", 0.4511, 0.1725, 0.8802], ["O", "4e", 0.4701, 0.5949, 0.1638]]}}, "values": {"volume_Å3_per_atom": 9.43, "density_g_per_cm3": 2.58, "formation_energy_eV_per_atom": -2.647, "band_gap_eV": 5.4, "least_direct_gap_eV": 5.4, "magnetic_order": "none"}, "measured": ["Measured at 298 K: a = 6.762 Å, b = 13.802 Å, c = 7.688 Å and β = 124.09° (Whitfield et al., Acta Crystallographica B, 2007; COD 2102838). The relaxed volume is 4.8% smaller. In the measured cell, the relaxed fractional coordinates put every atom but H within 0.17 Å of its measured place, and every H within 0.29 Å. A measured place of H is often rough, above all where it was found with X-rays, which hardly see H and put it too near the atom that it is bonded to. One Si atom's 4 nearest O in the measured crystal lie at a mean of 1.59 Å, and in the relaxed one the same atoms lie at a mean of 1.62 Å. Either the calculation or the measurement may be at fault, since published coordinates are often much less sure than the cell."], "notes_on_the_results": {"notes": ["Relaxed NaLiHSiB₃O₈: space group P2_1/c, 60 atoms in the primitive cell, 9.43 Å³ per atom, 2.58 g/cm³", "Neighbours: Na has 6 O at 2.21 to 2.75 Å [1 more O at 3.11 Å]. Li has 4 O at 1.85 to 1.96 Å [LiO₄, with angles of 101 to 124°]. H has 1 O at 1.00 Å, and faces 1 O at 1.82 Å (O–H···O 174°). Si has 4 O (2 at 1.61, 1 at 1.62 and 1 at 1.64 Å) [SiO₄ tetrahedron, angles 106 to 114°]. B1 and B2 have 4 O at 1.43 to 1.50 Å. B3 has 3 O (2 at 1.36 and 1 at 1.38 Å). O1 and O2 have 1 B at 1.45 to 1.49 Å, 1 Si at 1.62 to 1.64 Å (B–O–Si 122 to 127°) and 1 Na at 2.21 to 2.29 Å. O3 and O5 have 1 B at 1.46 Å, 1 Si at 1.61 Å (B–O–Si 132 to 134°) and 1 Li at 1.85 to 1.88 Å. O4 has 2 B at 1.36 and 1.47 Å (121° apart) and 2 Na at 2.37 and 2.75 Å. O6 has 2 B at 1.36 and 1.50 Å (116° apart) and 2 Na at 2.52 and 2.56 Å. O7 has 2 B at 1.43 and 1.44 Å (119° apart) and 1 Li at 1.87 Å. O8 has 1 H at 1.00 Å, 1 B at 1.38 Å and 1 Li at 1.96 Å. The shortest Li–Si distance is 2.89 Å, Na–B 2.95 Å, Na–Na 3.42 Å, Na–Si 3.44 Å, Si–Si 3.78 Å and Na–Li 3.99 Å.", "DFT ends in this structure both from the starting structure and from a learned potential's guess.", "Formation energy: −2.647 eV per atom, from bcc Na (space group Im-3m), bcc Li (space group Im-3m), H₂ molecules, Si (space group Fd-3m), α-rhombohedral B (space group R-3m) and O₂ molecules.", "Magnetism: no moments survive from a start with parallel spins.", "Band gap (LDA): 5.40 eV, direct, at Γ."]}, "run_times": {"this_calculation": ["The learned potential PET-MAD, first guess at the structure, which DFT may not use (60 atoms): 22 s on 4 vCPUs (AMD EPYC).", "LDA single point, 3 runs (60 atoms): from 11 s (18 k-points, spin-polarised) to 17 s (90 k-points) on 16 vCPUs (AMD EPYC), summing to 39 s.", "LDA relaxation, 2 runs (60 atoms): 14 s (18 k-points, 8 steps) and 16 s (12 k-points, 6 steps) on 16 vCPUs.", "LDA single point with band energies, 2 runs (60 atoms, 18 k-points): 7 s (bands at 5 k-points) and 34 s (bands at 54 k-points) on 16 vCPUs.", "Together these used 31 vCPU-minutes."]}}